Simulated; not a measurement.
{"formula": "V2RuIr5", "space_group": "Amm2", "property": "relaxed structure and formation energy", "method": {"name": "r²SCAN", "program": "dft", "known_error": "On alloys and other crystals with few anions or none in our tests, it missed measured formation enthalpies by 0.05 eV per atom and volumes by 1.5% on average. Its competing phases and elements may have used any of our builds. Put on one zero, their energies agreed within 0.13 meV per atom in nine of ten, but about one magnetic run in fifty ended in another state."}, "notes": ["A learned potential took the relaxation's first steps, and DFT finished it. No distortion of lower symmetry was looked for, except any that an order of spins or orbitals brings, so the crystal may be unstable against one.", "The values with spin–orbit coupling rest on a further run, with no atom moved. All the others leave it out.", "The hull is built from a list of measured and predicted phases of these elements, in the same method. Most of those were relaxed by a learned potential and then loosely by DFT, which in a few left the potential's cell as it was.", "In our tests the cohesive energies of 22 transition metals missed by 0.4 eV per atom on average, and a compound carries its elements' errors in proportion.", "The states at the Fermi level are averaged over about 0.1 eV.", "A label such as V1 counts that element's sites, in the structure's order.", "The formation energy is relative to bcc V, hcp Ru and fcc Ir.", "Our list of phases has no other structure of this formula, so none was compared."], "values": {"formation_energy_eV_per_atom": -0.505, "energy_above_hull_meV_per_atom": 0, "cohesive_energy_eV_per_atom": 6.91, "band_gap_eV": 0.0, "states_at_fermi_level_per_eV_per_atom": 0.48, "unenhanced_sommerfeld_coefficient_mJ_per_K2_per_mol_of_atoms": 1.14, "density_g_per_cm3": 17.62, "volume_Å3_per_atom": 13.71, "magnetic_order": "none", "formation_energy_with_spin_orbit_eV_per_atom": -0.506, "band_gap_with_spin_orbit_eV": 0.0, "states_at_fermi_level_with_spin_orbit_per_eV_per_atom": 0.49, "dimensions_of_bonding": 3, "is_polar": true, "nearest_neighbours_Å": {"V–Ru": 2.65, "V–Ir": 2.66}, "neighbours": {"V1": "10 Ir (6 at 2.66, 2 at 2.70 and 2 at 2.72 Å) and 2 Ru at 2.70 Å [anticuboctahedron]", "V2": "2 Ru at 2.65 Å and 10 Ir at 2.66 to 2.73 Å [anticuboctahedron]", "Ru": "4 V (2 at 2.65 and 2 at 2.70 Å) and 8 Ir (4 at 2.67, 2 at 2.69 and 2 at 2.73 Å) [anticuboctahedron]", "Ir1": "4 V (2 at 2.66 and 2 at 2.70 Å) and 8 Ir (4 at 2.67, 2 at 2.69 and 2 at 2.73 Å) [anticuboctahedron]", "Ir2": "4 V (2 at 2.66, 1 at 2.70 and 1 at 2.72 Å), 6 Ir at 2.67 to 2.71 Å and 2 Ru at 2.69 and 2.73 Å [anticuboctahedron]", "Ir3": "4 V (2 at 2.66, 1 at 2.69 and 1 at 2.73 Å), 2 Ru at 2.67 Å and 6 Ir at 2.68 to 2.73 Å [anticuboctahedron]"}, "shortest_distances_of_other_pairs_Å": {"V–V": 3.79}, "lowest_mixture_of_other_formulas": [{"formula": "VIr3", "space_group": "P6_3/mmc", "share_of_atoms": 0.5, "formation_energy_eV_per_atom": -0.554, "structure_is_from": "the Materials Project"}, {"formula": "VRuIr2", "space_group": "Amm2", "share_of_atoms": 0.5, "formation_energy_eV_per_atom": -0.437, "structure_is_from": "OQMD"}], "energy_above_that_mixture_meV_per_atom": -10}, "structure": {"cell": {"a": 4.318, "b": 5.407, "c": 9.397}, "sites": [["V", "2a", 0, 0, 0], ["V", "2b", 0.5, 0, 0.3351], ["Ru", "2a", 0, 0, 0.4989], ["Ir", "2b", 0.5, 0, 0.8346], ["Ir", "4d", 0, 0.2491, 0.2512], ["Ir", "4e", 0.5, 0.2491, 0.0826]], "relaxed_in": "r²SCAN", "before_relaxation": {"source": "a calculated one from the Open Quantum Materials Database", "space_group": "Amm2", "cell": {"a": 4.337, "b": 5.435, "c": 9.421}, "sites": [["V", "2a", 0, 0, 0], ["V", "2b", 0.5, 0, 0.3334], ["Ru", "2a", 0, 0, 0.4987], ["Ir", "2b", 0.5, 0, 0.8343], ["Ir", "4d", 0, 0.2483, 0.2506], ["Ir", "4e", 0.5, 0.2487, 0.0826]]}}, "notes_on_the_results": {"notes": ["The VIr₃ in the mixture lies 19 meV per atom below a measured form, which is in space group Pm-3m (COD 1538096).", "No lower state came from starting with parallel or opposed spins."]}, "run_times": {"relaxation_and_ground_state": ["The learned potential PET-OMat, first guess at the structure, which DFT may not use (8 atoms): 26 s on 4 vCPUs (AMD EPYC).", "r²SCAN single point (8 atoms, 96 k-points, spin-polarised): 18 s on 4 vCPUs (AMD EPYC).", "r²SCAN relaxation (8 atoms, 360 k-points, 5 steps): 11 s on 16 vCPUs (AMD EPYC).", "r²SCAN single point, 7 runs (8 atoms): from 11 s (300 k-points, light settings) to 25 s (864 k-points) on 4 vCPUs (AMD EPYC), summing to 2.0 min.", "r²SCAN single point, 4 runs (16 atoms, spin-polarised, light settings): from 19 s (150 k-points) to 31 s (168 k-points) on 16 vCPUs (AMD EPYC), summing to 1.7 min.", "r²SCAN single point with band energies (8 atoms, 420 k-points, bands at 317 k-points): 18 s on 16 vCPUs (AMD EPYC).", "r²SCAN single point with density of states (8 atoms, 189 k-points, 1,512-point k-mesh for the density of states): 29 s on 4 vCPUs (AMD EPYC).", "r²SCAN+SOC single point with density of states (8 atoms, 189 k-points, 1,512-point k-mesh for the density of states): 39 s on 16 vCPUs (AMD EPYC).", "Together these used 58 vCPU-minutes."]}}